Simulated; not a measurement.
{"formula": "K3AuI2", "space_group": "Immm", "property": "orbital make-up of the electronic states", "method": {"name": "r²SCAN+rVV10, with Löwdin's projections of the states", "program": "our DFT code", "known_error": "In our tests on 61 crystals, our DFT code and VASP agreed within 0.05 eV on a centre and 1 point on a share nine times in ten, but another choice of orbitals often changes a share by 10 to 60% of itself, and typically moves a centre by 0.1 eV, or by 0.3 for an early metal's d and 0.7 for a metal's p."}, "notes": ["Our DFT code projects the states on free atoms' orbitals, made orthogonal by Löwdin's method, and our own script averages over energy, so counts and shares are approximate.", "A shell's centre is the mean energy of the middle 80% of its filled states, over all its element's atoms, and its marks are the means around their 10% and 90% points. Its count includes its share of the bonds, so a formally empty shell has one too.", "Energies are from the valence-band top, and states are counted down to −12 eV, or −17 for K 3p and I 5p. A shell may have gaps between its marks, so its centre is a mean and needn't be a level. Weight in a distant band can pull a mark far out, and the centre too.", "The shares of the highest filled and the lowest empty state are means over any states that are degenerate with them. Those within 0.3 eV can differ, since a flatter band nearby can outweigh that state.", "These states are calculated without spin–orbit coupling, which would split Au 5d and I 5p.", "The remaining notes are on the crystal's structure and ground state.", "In our tests on compounds of Rh, Ir, Pd, Pt or Au with oxygen or a halogen, the gap in r²SCAN+rVV10 was typically 30 to 50% narrower than HSE06's, which may itself be too wide."], "caution": "Some of these results are doubtful; see the notes after them.", "structure": {"cell": {"a": 4.854, "b": 6.89, "c": 14.577}, "sites": [["K", "2a", 0, 0, 0], ["K", "4i", 0, 0, 0.3421], ["Au", "2d", 0.5, 0, 0.5], ["I", "4j", 0.5, 0, 0.169]], "relaxed_in": "r²SCAN+rVV10", "starting_structure": "a calculated one from the Alexandria database"}, "values": {"filled_shells": {"K 3p": {"electrons_per_atom": 6.0, "centre_eV": -12.55, "lower_mark_eV": -12.6, "upper_mark_eV": -12.5}, "Au 5d": {"electrons_per_atom": 10.0, "centre_eV": -0.95, "lower_mark_eV": -1.1, "upper_mark_eV": -0.8}, "I 5p": {"electrons_per_atom": 5.7, "centre_eV": -0.97, "lower_mark_eV": -1.5, "upper_mark_eV": -0.6}}, "shares_within_0.3_eV_of_the_valence_band_top_percent": {"I 5p": 20, "Au 5d": 1, "the rest": 79}, "shares_within_0.3_eV_of_the_conduction_band_bottom_percent": {"I 5p": 4, "the rest": 96}, "shares_of_the_highest_filled_state_percent": {"I 5p": 2, "the rest": 98}, "shares_of_the_lowest_empty_state_percent": {"I 5p": 4, "the rest": 96}}, "ground_state": {"method": "r²SCAN+rVV10", "program": "our DFT code", "energy_above_hull_meV_per_atom": 53, "magnetic_order": "none"}, "notes_on_the_results": {"notes": ["The highest energy at which K 3p holds most of the states is −12.46 eV, and the next band begins 1.30 eV above that.", "The rest of the states lies in shells that aren't named, such as most elements' outer s, or in no orbital, as between the atoms. At the valence-band top and conduction-band bottom it is so large that the named shells are a poor description. Most metals' empty p shells aren't projected on, so their neighbours' counts and shares take in part of that weight."]}, "run_times": {"this_property": ["Our DFT code, r²SCAN+rVV10 single point with density of states (6 atoms, 6×6×6 k-mesh, 12×12×12 k-mesh for the density of states): 24 s on 16 vCPUs (Intel Xeon)."]}}